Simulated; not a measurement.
{"formula": "Ag2GaAlS4", "space_group": "I-4", "property": "Pockels effect", "method": {"name": "r²SCAN perturbation theory for χ⁽²⁾, the Raman tensors, the Born charges and the vibrations at Γ, in a clamped cell at 0 K and at low optical frequency", "program": "The DFT code, with our own scripts for combining those by Veithen, Gonze and Ghosez's formula", "known_error": "In our tests on ten bulk crystals with gaps over 1.5 eV in r²SCAN, a main entry was typically 16% from the measured one and 0.6 to 1.3 times it, but three or four times off against films of AlN and GaN, and other entries were rougher."}, "notes": ["r is in Voigt's notation, with x, y and z along a, b and c. Symmetry gives the entries that aren't listed, and all change sign in the inverted crystal.", "Each largest value is over all polarisations of the light and directions of the field. The field's sense, which isn't given, is the one that makes r positive, and its parts' signs follow that.", "A field E changes the refractive index n by −n³rE/2.", "The remaining notes are on the crystal's structure and ground state.", "r²SCAN puts Cu's and Ag's filled d levels too high, so such a compound's gap is typically 0.6 to 1.1 eV too narrow, and can close."], "caution": "Some of these results are doubtful; see the notes after them.", "values": {"largest_r_pm_per_V": 2.81, "largest_n3r_pm_per_V": 38.4, "largest_n3r_over_the_permittivity_along_the_field_pm_per_V": 4.63, "of_the_largest_r": {"light_polarised": "at θ = 54° from z and φ = −39° from x", "field": "at θ = 56° from z and φ = −39° from x", "electrons_part_pm_per_V": 1.35, "ions_part_pm_per_V": 1.45, "clamped_permittivity_along_the_field": 8.29, "vibrations_that_give_most": [{"frequency_cm-1": 184, "part_pm_per_V": 0.41, "kinetic_energy": "41% on S, 28% on Ga, 20% on Al and 11% on Ag"}, {"frequency_cm-1": 201, "part_pm_per_V": 0.41, "kinetic_energy": "63% on S and 29% on Ga"}, {"frequency_cm-1": 218, "part_pm_per_V": 0.26, "kinetic_energy": "85% on S and 13% on Ag"}]}, "r_pm_per_V": {"r41": -2.39, "r63": -2.35, "r51": 0.52, "r13": 0.5}, "electrons_parts_pm_per_V": {"r41": -1.1, "r63": -1.03, "r51": 0.57, "r13": 0.54}, "ions_parts_pm_per_V": {"r41": -1.29, "r63": -1.32, "r51": -0.06, "r13": -0.04}, "refractive_indices_for_light_polarised": {"across c": 2.415, "along c": 2.346}}, "structure": {"cell": {"a": 5.746, "c": 10.355}, "sites": [["Ag", "2a", 0, 0, 0], ["Ag", "2c", 0, 0.5, 0.25], ["Ga", "2b", 0, 0, 0.5], ["Al", "2d", 0, 0.5, 0.75], ["S", "8g", 0.2077, 0.2514, 0.6262]], "relaxed_in": "r²SCAN", "starting_structure": "a calculated one from the Open Quantum Materials Database"}, "ground_state": {"method": "r²SCAN", "program": "dft", "energy_above_hull_meV_per_atom": 1, "magnetic_order": "none"}, "notes_on_the_results": {"notes": ["The electrons' response keeps r²SCAN's own gap, which is about 2.0 eV on its k-mesh, though a mesh can miss the band edges. The cell is clamped, as above its acoustic resonances, so the part that a piezoelectric strain adds is left out.", "The product n³r is largest for about the same light and field as r.", "The ratio of n³r to the clamped permittivity along the field is largest for about the same light and field as r.", "The k-points, the basis and the real-space grids leave an error of up to about 7% of the largest entry of χ⁽²⁾ or of the Raman tensors. That is the program's own bound, whose part from the k-points was 2 to 25 times the true error in our tests."]}, "run_times": {"this_property": ["r²SCAN DFPT Raman tensors and χ⁽²⁾ with their ground state (8 atoms, 4×4×4 k-mesh, 6×6×6 k-mesh for the field's response in a reduced basis): 4.6 min on 16 vCPUs (Intel Xeon).", "r²SCAN DFPT Γ-point phonons, permittivity and Born charges with their ground state (8 atoms, 5×5×5 k-mesh, 6×6×6 k-mesh for the field's response in a reduced basis): 1.8 min on 16 vCPUs (AMD EPYC).", "Together these used 1.7 vCPU-hours."]}}